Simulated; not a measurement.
{"formula": "BaPd2GeSe4", "space_group": "I-42m", "property": "Bader charges", "method": {"name": "r²SCAN+rVV10, with Bader's analysis of the density", "program": "our DFT code", "known_error": "In our tests on over 100 crystals, our DFT code's and VASP's mean charges of an element differed by 0.01 e in the median, and by about 0.3 e at most, in perchlorates, where our DFT code's match a calculation with all the electrons."}, "notes": ["A Bader charge is not an oxidation state: in a salt it's usually smaller, and in an alloy it also counts how the atoms share the space.", "Our own script averages the atoms' charges, and gives any maximum of the density on a bond between two like atoms of a non-metal or metalloid to those atoms.", "Electrons between the atoms, as in an electride, count as an atom's unless the density has a maximum there."], "values": {"mean_charges_e": {"Ba": 1.44, "Pd": 0.08, "Ge": 0.93, "Se": -0.63}, "mean_basin_volumes_Å3": {"Ba": 25.1, "Pd": 22.6, "Ge": 15.9, "Se": 26.8}}, "structure": {"cell": {"a": 6.881, "c": 8.168}, "sites": [["Ba", "2a", 0, 0, 0], ["Pd", "4d", 0, 0.5, 0.25], ["Ge", "2b", 0, 0, 0.5], ["Se", "8i", 0.1981, 0.1981, 0.3234]], "relaxed_in": "r²SCAN+rVV10", "starting_structure": "a calculated one from the Alexandria database"}, "ground_state": {"method": "r²SCAN+rVV10", "program": "our DFT code", "energy_above_hull_meV_per_atom": 118, "magnetic_order": "none"}, "run_times": {"this_property": ["Our DFT code, r²SCAN+rVV10 single point with Bader charges (8 atoms, 432 k-points): 73 s on 4 vCPUs (Intel Xeon)."]}}